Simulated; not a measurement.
{"formula": "KI", "space_group": "Fm-3m", "property": "the optical frequencies, with the atoms that move in each", "method": {"name": "lattice dynamics at Γ, starting from the crystal as relaxed in LAK", "program": "VASP 6.6.1", "run_in": "LAK", "as_run": ["VASP calculated the vibrations at Γ from displacements in LAK, for the relaxed crystal."], "in_general": "The harmonic frequencies at the zone centre of the primitive cell are calculated in the ground state's own method and magnetic order, for a metal or an insulator. They leave out the longitudinal shift, anharmonicity and the rest of the zone, so they can't show that a crystal is stable. Against 15 or more crystals' measurements, r²SCAN's and HSE06's highest frequency was typically 2 or 3% off, more if soft. Our DFT code gives the force constants, or VASP the forces on displaced atoms, from which our own scripts take them. The scripts impose the crystal's symmetry and the acoustic sum rule, and find the modes."}, "notes": ["VASP calculated the vibrations at Γ from displacements in LAK, for the relaxed crystal."], "values": {"lowest_optical_vibration_at_Γ_in_cm⁻¹": 109, "highest_vibration_at_Γ_without_the_longitudinal_shift_in_cm⁻¹": 109}, "structure": {"cell": {"a": 7.049}, "sites": [["K", "4a", 0, 0, 0], ["I", "4b", 0.5, 0.5, 0.5]], "relaxed_in": "LAK", "starting_structure": "a measured one from the Crystallography Open Database"}, "notes_on_the_results": {"notes": ["Optical vibrations at Γ in cm⁻¹: 109 (×3). Its kinetic energy is 76% K and 24% I. In a polar crystal these are the transverse frequencies.", "Each element's frequency in cm⁻¹, if one of its atoms moved in every primitive cell, all in step, with the other atoms held, as a root mean square over sites and directions: K 95 and I 53. The root mean square of all the frequencies at Γ, with the three acoustic ones as zero, is 77 cm⁻¹."]}, "run_times": {"this_calculation": ["VASP, LAK forces in one displaced cell for Γ phonons, 2 runs (2 atoms, 5×5×5 k-mesh): 20 to 23 s each on 16 vCPUs (AMD EPYC)."]}}